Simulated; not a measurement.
{"material": "amorphous In₅₅Zn₄₅ oxide", "family": "amorphous oxide semiconductors", "design": {"base": "In", "second": "Zn", "second_percent": 45, "third": null, "third_percent": 0, "fourth": null, "fourth_percent": 0}, "nominal_atomic_percent": {"In": 24.18, "O": 56.04, "Zn": 19.78}, "method": "One cell of this glass, which learned potentials quenched from the melt and DFT then relaxed. One cell's values scatter about the glass's. Springs kept the hot anions from pairing. So fast a quench leaves more disorder than a real glass has, and the composition may really crystallise or unmix. VASP then calculated the cells in r²SCAN+rVV10 at one k-point, without spin. A cell counts as relaxed if no force is over 0.15 eV/Å. A learned potential proposes how the ions follow a strain or a field, and directions in which it slides are pinned. That can leave one cell's modulus a fifth too high. The moduli are Voigt's averages, an upper bound. Neighbours are counted within 1.32 times the cation's usual distance to its three nearest anions, and their means are over the cations. The mean bond length averages each kind of bond's median. The formation energy is from the elements' crystals and molecules, whose runs had their own cutoff and k-meshes, with no correction. The electrons' responses are plain r²SCAN's. ε∞ is from our DFT code, by perturbation theory on a 3×3×3 mesh, with the cells as VASP had relaxed them. The ions' part of κ is VASP's, with Born charges from a finite field at one k-point. The spectrum is VASP's, of independent electrons on a 3×3×3 mesh, with the empty bands raised by HSE06's shift. Tauc's line is fitted where α is 30,000 to 200,000 per cm, and no gap is given where it ends well below the cells' lowest transitions. The index is at 633 nm, from our DFT code's ε∞, with that spectrum's dispersion.", "check_against_measurements": {"summary": "Against measurements on dense films and bulk glasses of oxides and oxynitrides, this method's mean error, and its root-mean-square error in a change, were: density 1% low and 5% (45 cases); Young's modulus 18% low and 21% (29 cases); index 1% high and 3% (34 cases); dielectric constant κ 3% low and 37% (76 cases); Tauc gap 13% low and 23% (31 cases, and 1 with no value). Over amorphous materials of all sorts, they were 1% high and 2% for 50 bond lengths, and 1% high and 13% for 53 coordination numbers. No formation energy or thermal conductivity was compared. Those cases had ε∞ from VASP's finite field at one k-point, so the index and κ with our DFT code's ε∞ haven't been compared with measurements.", "properties": {"density": {"bar": "met", "least_change_taken_as_resolved": "12%"}, "Young's modulus": {"bar": "missed, with an error in a change of 21% (23% among films), against a bar of 11% and 64% for predicting no change", "least_change_taken_as_resolved": "26%"}, "refractive index": {"bar": "missed, with an error in a change of 4.1% among films, against a bar of 3.5% and 19% for predicting no change", "least_change_taken_as_resolved": "7%"}, "dielectric constant κ": {"bar": "missed, with an error in a change of 37% (45% among films), against a bar of 15% and 90% for predicting no change", "least_change_taken_as_resolved": "57%"}, "mean bond length": {"bar": "missed, with an error in a change of 2.7% among films, against a bar of 2% and 22% for predicting no change", "least_change_taken_as_resolved": "4%"}, "mean coordination number": {"bar": "missed, with an error in a change of 13% (15% among films), against a bar of 10% and 69% for predicting no change", "least_change_taken_as_resolved": "17%"}}}, "atoms_in_the_cell": {"In": 24, "O": 55, "Zn": 19}, "density_g_per_cm3": 6.453, "youngs_modulus_gpa": 105.038, "mean_coordination": 5.023, "mean_bond_length_angstrom": 2.106, "formation_energy_ev_per_atom": -1.68, "static_dielectric_constant": 14.637, "refractive_index": 2.213, "bulk_modulus_gpa": 99.12, "shear_modulus_gpa": 39.685, "electronic_dielectric_constant": 4.523, "hse06_gap_between_levels_at_gamma_ev": 2.066, "failures": [], "structure_from_the_learned_potential": {"cubic_cell_side_angstrom": 10.814, "positions_angstrom": {"In": [[9.92, 9.686, 4.799], [6.911, 0.703, 4.688], [2.179, 10.169, 0.079], [6.672, 1.739, 8.1], [4.686, 8.737, 4.352], [0.195, 7.15, 9.338], [4.633, 10.307, 8.735], [1.117, 1.519, 4.905], [9.785, 6.832, 6.518], [9.418, 1.744, 7.078], [10.086, 2.799, 10.063], [7.863, 9.217, 7.556], [1.093, 4.105, 6.949], [5.612, 5.534, 2.178], [7.323, 4.479, 9.638], [5.503, 7.636, 10.321], [10.616, 5.005, 1.371], [2.812, 4.764, 10.468], [3.995, 5.927, 5.008], [9.94, 0.945, 1.962], [7.784, 6.532, 4.22], [7.661, 2.892, 2.057], [7.531, 8.925, 2.227], [0.648, 9.957, 8.066]], "O": [[2.224, 2.379, 3.253], [3.603, 3.179, 0.676], [3.047, 10.213, 4.871], [4.259, 7.778, 6.186], [6.327, 9.356, 0.592], [0.342, 0.085, 3.559], [6.477, 4.151, 0.818], [1.546, 8.841, 1.739], [7.219, 6.551, 9.693], [9.764, 8.388, 7.96], [0.388, 8.081, 5.311], [8.423, 3.001, 8.605], [0.006, 0.175, 6.387], [8.87, 8.319, 3.649], [8.376, 1.29, 3.346], [5.801, 1.752, 1.865], [1.959, 5.176, 5.308], [4.258, 6.49, 0.916], [0.5, 9.232, 9.991], [2.451, 2.171, 6.34], [5.859, 0.809, 9.916], [7.524, 2.218, 6.151], [10.738, 5.609, 7.874], [8.153, 10.224, 5.762], [5.269, 0.486, 7.046], [7.394, 6.767, 1.971], [10.519, 2.967, 5.618], [9.021, 9.956, 1.132], [10.206, 6.995, 0.519], [3.774, 8.933, 10.038], [1.77, 8.243, 7.666], [7.382, 4.32, 3.829], [4.588, 6.32, 8.736], [0.294, 2.378, 8.29], [4.222, 4.482, 3.387], [5.347, 4.949, 6.301], [6.057, 8.724, 8.402], [7.662, 7.183, 6.361], [2.978, 7.541, 3.823], [0.977, 3.741, 0.207], [0.703, 0.984, 0.57], [5.216, 1.98, 4.635], [1.978, 6.586, 10.216], [6.02, 9.975, 3.409], [8.634, 1.77, 0.436], [1.36, 5.727, 2.528], [2.683, 3.934, 8.457], [2.514, 0.22, 8.861], [9.135, 4.626, 10.733], [5.645, 3.391, 8.984], [8.319, 0.252, 8.521], [3.33, 0.179, 1.654], [9.74, 5.742, 4.706], [9.832, 3.392, 2.49], [5.706, 6.862, 3.95]], "Zn": [[3.932, 1.044, 5.77], [2.209, 10.123, 3.064], [2.009, 2.209, 1.244], [4.458, 4.498, 7.931], [7.763, 0.101, 10.498], [0.803, 6.562, 4.193], [2.225, 4.264, 3.499], [5.817, 7.007, 7.244], [2.313, 8.491, 5.819], [4.332, 2.491, 2.933], [3.072, 7.488, 8.796], [2.269, 2.007, 8.35], [5.301, 2.515, 0.053], [2.625, 7.2, 1.799], [9.349, 3.829, 4.327], [8.383, 6.521, 0.365], [5.234, 10.733, 1.504], [10.559, 8.83, 1.035], [6.245, 3.581, 5.276]]}}, "structure_relaxed_by_dft": {"cubic_cell_side_angstrom": 10.787, "positions_angstrom": {"In": [[9.886, 9.672, 4.771], [6.883, 0.705, 4.678], [2.166, 10.141, 0.072], [6.662, 1.722, 8.079], [4.677, 8.733, 4.368], [0.184, 7.132, 9.328], [4.614, 10.263, 8.705], [1.13, 1.496, 4.898], [9.77, 6.808, 6.497], [9.405, 1.752, 7.054], [10.074, 2.779, 10.048], [7.837, 9.176, 7.534], [1.101, 4.093, 6.935], [5.598, 5.503, 2.183], [7.305, 4.464, 9.604], [5.489, 7.604, 10.299], [10.592, 4.993, 1.373], [2.826, 4.767, 10.449], [3.986, 5.925, 5.002], [9.92, 0.948, 1.95], [7.767, 6.515, 4.204], [7.638, 2.88, 2.043], [7.498, 8.905, 2.224], [0.621, 9.94, 8.053]], "O": [[2.216, 2.368, 3.249], [3.611, 3.186, 0.7], [3.027, 10.214, 4.873], [4.25, 7.768, 6.195], [6.302, 9.325, 0.583], [0.343, 0.087, 3.535], [6.46, 4.143, 0.802], [1.55, 8.825, 1.735], [7.205, 6.535, 9.643], [9.734, 8.359, 7.944], [0.372, 8.072, 5.295], [8.409, 2.999, 8.571], [0.0, 0.173, 6.358], [8.854, 8.29, 3.625], [8.361, 1.272, 3.344], [5.798, 1.742, 1.864], [1.963, 5.181, 5.306], [4.243, 6.455, 0.916], [0.476, 9.219, 9.975], [2.446, 2.193, 6.332], [5.833, 0.795, 9.881], [7.509, 2.217, 6.13], [10.722, 5.591, 7.858], [8.107, 10.177, 5.734], [5.277, 0.458, 7.013], [7.355, 6.755, 1.957], [10.509, 2.958, 5.6], [8.99, 9.934, 1.136], [10.182, 6.975, 0.543], [3.758, 8.899, 10.026], [1.749, 8.232, 7.65], [7.361, 4.316, 3.798], [4.56, 6.281, 8.742], [0.3, 2.356, 8.275], [4.215, 4.47, 3.402], [5.351, 4.957, 6.296], [6.037, 8.693, 8.386], [7.644, 7.151, 6.341], [2.966, 7.548, 3.822], [0.991, 3.744, 0.207], [0.689, 0.996, 0.535], [5.202, 1.985, 4.619], [1.966, 6.58, 10.207], [5.994, 9.956, 3.396], [8.6, 1.762, 0.427], [1.364, 5.716, 2.522], [2.673, 3.922, 8.453], [2.516, 0.208, 8.83], [9.118, 4.616, 10.698], [5.63, 3.368, 8.951], [8.31, 0.241, 8.493], [3.313, 0.206, 1.635], [9.721, 5.721, 4.68], [9.809, 3.366, 2.469], [5.691, 6.864, 3.944]], "Zn": [[3.929, 1.068, 5.771], [2.214, 10.098, 3.061], [2.009, 2.203, 1.235], [4.439, 4.471, 7.903], [7.748, 0.081, 10.47], [0.805, 6.569, 4.17], [2.217, 4.254, 3.499], [5.811, 6.957, 7.237], [2.292, 8.475, 5.805], [4.306, 2.473, 2.916], [3.055, 7.467, 8.763], [2.273, 2.0, 8.35], [5.284, 2.503, 0.044], [2.613, 7.183, 1.773], [9.335, 3.808, 4.311], [8.358, 6.5, 0.365], [5.214, 10.709, 1.482], [10.527, 8.806, 1.059], [6.234, 3.582, 5.258]]}}, "run_times": ["melt and quench on the learned potential PET-MAD-S 1.6, 6 runs (98 to 100 atoms): 5,509 to 9,706 s each on 4 vCPUs (AMD EPYC, Intel Xeon).", "r²SCAN response to a field in our DFT code, 4 runs (98 to 100 atoms): 29 to 33 s each on one H100."]}